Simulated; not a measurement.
{"formula": "AlSbI6", "space_group": "C2/m", "property": "effective masses", "method": {"name": "r²SCAN+rVV10 without spin–orbit coupling or phonons, as the bare bands' conductivity masses, averaged over each edge's carriers at 300 K", "program": "The DFT code and BoltzTraP2 26.3.1", "known_error": "We have no test on crystals of molecules, whose masses depend strongly on the functional, and whose real carriers often hop as small polarons."}, "notes": ["A carrier's mass is the harmonic mean over directions.", "The distance to the next band is the least at one k-point, among the states within 0.1 eV of the edge.", "Spin–orbit coupling on its heavy atoms can change the masses markedly.", "Coordinates of k are in the reciprocal axes of the conventional cell.", "The remaining notes are on the crystal's structure and ground state.", "In a crystal of molecules, the gap in r²SCAN+rVV10 was typically 35 to 45% narrower than by G₀W₀ in our tests.", "With spin–orbit coupling a gap in r²SCAN+rVV10 is usually too narrow, so it needn't be nearer the real one than the gap without."], "structure": {"cell": {"a": 15.704, "b": 13.087, "c": 7.286, "beta": 115.61}, "sites": [["Al", "4i", 0.2034, 0, 0.369], ["Sb", "4g", 0, 0.199, 0], ["I", "4i", 0.1473, 0, 0.9805], ["I", "4i", 0.378, 0, 0.5551], ["I", "8j", 0.1165, 0.3339, 0.9314], ["I", "8j", 0.1307, 0.1593, 0.4605]], "relaxed_in": "r²SCAN+rVV10", "starting_structure": "a measured one from the Crystallography Open Database"}, "values": {"electron_mass_mₑ": 1.1, "electron_masses_by_direction_mₑ": {"at 24° from [101]": 0.64, "along b": 1.5, "at 19° from [10−1]": 1.9}, "electron_density_of_states_mass_mₑ": 1.2, "effective_density_of_conduction_states_at_300_K_per_cm3": 3.1e+19, "conduction_bottom_at": "zone-boundary point k = (1, 0, −0.5)", "distance_to_the_next_conduction_band_eV": 0.44, "hole_mass_mₑ": 3.0, "hole_masses_by_direction_mₑ": {"at 20° from c": 2.0, "along b": 3.2, "at 20° from the normal to the bc plane": 5.3}, "hole_density_of_states_mass_mₑ": 6.2, "effective_density_of_valence_states_at_300_K_per_cm3": 3.9e+20, "valence_top_at": "zone-boundary point k = (0.5, 0.5, 0)", "distance_to_the_next_valence_band_eV": 0.0}, "ground_state": {"method": "r²SCAN+rVV10", "program": "dft", "energy_above_hull_meV_per_atom": 5, "magnetic_order": "none"}, "notes_on_the_results": {"notes": ["The valence band comes within 0.02 eV of its top at the zone-boundary point k = (1, 0, −0.5) too."]}, "run_times": {"this_property": ["r²SCAN+rVV10 single point with band energies, 5 runs (16 atoms, 18 k-points): from 24 s (bands at 30 k-points) to 1.9 min (bands at 320 k-points) on 16 vCPUs (Intel Xeon), summing to 6.0 min.", "r²SCAN+rVV10 single point with band energies, 2 runs (16 atoms, 18 k-points): 28 s (bands at 1 k-point) and 32 s (bands at 5 k-points) on 4 vCPUs (Intel Xeon).", "BoltzTraP2, band interpolation and Boltzmann transport (16 atoms, 9 bands, 478 irreducible k-points): 13 s on 4 vCPUs (Intel Xeon).", "Together these used 1.7 vCPU-hours."]}}